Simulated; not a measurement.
{"formula": "SrRh2Ga2", "space_group": "Fddd", "property": "dilute substitutional solute", "of": {"solute": "Y"}, "method": {"name": "r²SCAN supercell, relaxed in a fixed cell and corrected for its strain", "program": "dft", "known_error": "In pure non-magnetic metals, plain r²SCAN missed 22 measured heats of solution by 0.13 eV on average and up to 0.5, 32 changes of volume by 0.6 Å³ and up to 3.8, with transition metals' the worst, and 18 bindings with a vacancy by 0.07 eV and up to 0.2, and all three heats at saturation were 0.3 to 0.7 eV too high; no compound was checked."}, "notes": ["One atom of Y took the place of one of Sr or Ga or Rh in a supercell of 60 atoms that repeats every 10.5 Å, and the atoms were relaxed in the fixed cell. Each of three unlike sites was calculated."], "caution": "Some of these results are doubtful; see the notes after them.", "values": {"replaces": "Sr", "heat_of_solution_from_its_element_eV": -0.83, "chemical_potential_of_the_replaced_atom_for_that_heat_from_its_element_eV": -0.93, "heat_of_solution_at_saturation_eV": 0.68, "change_of_volume_Å3_per_solute_atom": -6.1}, "structure": {"origin_choice": 2, "cell": {"a": 5.785, "b": 10.507, "c": 13.393}, "sites": [["Sr", "8a", 0.125, 0.125, 0.125], ["Rh", "16g", 0.125, 0.125, 0.5082], ["Ga", "16f", 0.125, 0.4448, 0.125]], "relaxed_in": "r²SCAN", "starting_structure": "a calculated one from the Materials Project"}, "ground_state": {"method": "r²SCAN", "program": "dft", "energy_above_hull_meV_per_atom": 0, "magnetic_order": "none"}, "notes_on_the_results": {"notes": ["Its heat of solution on Sr is −0.83 eV, counted from hcp Y (space group P6_3/mmc, ferromagnetic in r²SCAN, unlike the real metal; the moments lower that metal by about 40 meV per Y atom), so dissolving it gives off heat. That is for the growth of the host that favours the solute most, with a chemical potential, counted from the element at 0 K, of −0.93 eV for Sr, in equilibrium with solid RhGa from the Materials Project. The heat would be 0.03 eV on Ga and 1.21 eV on Rh, in the growth that favours each. So those differences needn't be site preferences. The Y prefers the site of Sr to that of Ga by 1.68 eV where the host is grown poorest in Sr, the site of Sr to that of Ga by 0.28 eV where it is poorest in Ga, and the site of Sr to that of Ga by 0.94 eV where it is poorest in Rh. At saturation the heat on Sr is 0.68 eV, with chemical potentials, counted from the elements at 0 K, of −1.52 eV for Y and −0.93 eV for Sr, in equilibrium with solid RhGa from the Materials Project, solid Y₂Rh₄Ga₃ from OQMD and solid Y₂Rh₃Ga₅ from OQMD. That heat depends on how stable solid Y₂Rh₄Ga₃ and solid Y₂Rh₃Ga₅ really are, for which only a predicted structure was used. The higher the heat at saturation, the less dissolves.", "With the Y on Sr, relaxing moves the nearest atoms: 8 Rh by 0.06 Å inwards on average; 10 Ga by 0.03 Å inwards on average. The Y stays on the site, and as nearest neighbours has 8 Rh at 3.22 to 3.44 Å and 10 Ga at 3.33 to 3.72 Å. By the cell's stress and the host's bulk modulus, each atom of Y would shrink the crystal by 6.1 Å³, or 30% of a mean atom's volume. This state has no moments, and no run started with one on the solute.", "On Ga the Y would change the volume by +12.9 Å³, and has 4 Rh at 2.57 to 2.67 Å. On Rh it would change the volume by +7.3 Å³, ends 1.31 Å off the site, and has 3 Rh at 2.78 to 3.28 Å, 5 Ga at 2.79 to 3.28 Å and 1 Sr at 3.17 Å.", "No site between the atoms was calculated. Each cell was relaxed again after the Y had been pushed 0.3 Å off its place, so that no symmetry could hold it. That lowered the cell's energy by 0.70 eV for the lone Y on Rh, and the results above are for that form. A lower form may still have been missed. Zero-point motion and the entropy of vibrations are left out.", "Only the neutral solute was calculated. The host's bands only touch or overlap slightly, so the real crystal may have a gap, and a charged solute may then cost less.", "The remaining notes are on the crystal's structure and ground state.", "The ground state's bands, in r²SCAN, touch or overlap only slightly, and that functional can close a real gap."]}, "run_times": {"this_property": ["Choice of a supercell: 3 s on 16 vCPUs (AMD EPYC).", "r²SCAN single point, 11 runs: from 14 s (10 atoms, 216 k-points) to 2.0 min (60 atoms, 36 k-points) on 16 vCPUs (AMD EPYC), summing to 12 min.", "r²SCAN relaxation in a fixed cell, 10 runs (60 atoms, 16 k-points): from 37 s (5 steps) to 2.3 min (10 steps) on 16 vCPUs (AMD EPYC), summing to 12 min.", "Together these used 6.5 vCPU-hours.", "Its runs, timed or not, include those on the perfect crystal, but not any shared ones behind its elements' energies and its competing phases."]}}